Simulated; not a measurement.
{"formula": "K2NdPmS4", "space_group": "P2/m", "property": "band gap", "method": {"name": "HSE06, without phonons or spin–orbit coupling", "program": "our DFT code", "known_error": "In our tests on six semiconductors with 4f electrons in the core, HSE06's gap was narrower than the measured one, mostly an edge of absorption, by 0.35 eV on average and by up to 0.6."}, "notes": ["Real 4f levels can lie within the gap, and absorb light below it.", "Coordinates of k are in the reciprocal axes of the conventional cell.", "The remaining notes are on the crystal's structure and ground state.", "Nd and Pm are calculated as trivalent, with their 4f electrons held in the core, so those moments and levels are left out. Their PAW files are pslibrary's, regenerated with an added f projector that was set by agreement with VASP."], "structure": {"cell": {"a": 7.196, "b": 4.154, "c": 7.67, "beta": 108.23}, "sites": [["K", "1a", 0, 0, 0], ["K", "1e", 0.5, 0.5, 0], ["Nd", "1f", 0, 0.5, 0.5], ["Pm", "1g", 0.5, 0, 0.5], ["S", "2m", 0.2385, 0, 0.7107], ["S", "2n", 0.2649, 0.5, 0.2901]], "relaxed_in": "r²SCAN+rVV10", "starting_structure": "a calculated one from the Alexandria database"}, "values": {"band_gap_eV": 3.12, "gap_type": "direct", "valence_top_at": "Γ", "conduction_bottom_at": "Γ", "least_direct_gap_eV": 3.12}, "ground_state": {"method": "r²SCAN+rVV10", "program": "our DFT code", "energy_above_hull_meV_per_atom": 0, "band_gap_eV": 2.53, "magnetic_order_without_4f_moments": "none"}, "notes_on_the_results": {"notes": ["The conduction bands are as low at the zone-boundary point k = (0.5, 0.5, −0.5), to within 0.01 eV."]}, "run_times": {"this_property": ["Our DFT code, HSE06 single point with band energies (8 atoms, 50 k-points, bands at 5 k-points): 67 s on 16 vCPUs (Intel Xeon)."]}}